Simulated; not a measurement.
{"reaction": "GaH2(OiPr) → GaH3 + Me2CO", "what": "β-Hydride elimination from OiPr in dihydrido(isopropoxo)gallium, in the gas", "ligands": {"OiPr": "isopropoxo"}, "about": "Each species is calculated as one uncharged molecule in vacuum, in its lowest form found, whatever its form in a real solid, liquid or vapour. Molecules are chosen to fill series, and some have never been made.", "series": ["β-Hydride elimination from OiPr in MH2(OiPr), in the gas", "β-Hydride elimination from X in GaH2X, in the gas", "β-Hydride elimination from OiPr in Ga(OiPr)Z2, in the gas"], "method": {"program": "The DFT code, in Gaussian basis sets, with all electrons and scalar relativity (X2C).", "structures": "Shapes, conformers and spins were searched with the learned potential OrbMol-v2. The lowest few of each spin were then relaxed in PBE0-D3(BJ), which also gave the harmonic vibrations. That used x2c-TZVPPall on C and H, and the energies' basis on other atoms.", "energies": "Single points on those structures, each with a search for lower electronic states, in x2c-TZVPPall (quadruple zeta from K on) with added diffuse functions, and with no counterpoise correction. Open shells are unrestricted, and so is a singlet where that lowers it. Each species has the spin that is lowest in ωB97M-V, which is the main method. ωB97M(2) is a double hybrid.", "CCSD(T)": "On restricted Hartree–Fock orbitals, in x2c-TZVPPall, plus MP2's change on going to x2c-QZVPPall with added diffuse functions. Hf to Hg instead have cc-pwCVTZ-PP and cc-pwCVQZ-PP, with core potentials. The valence is correlated, with any shells just under it, and the rest is frozen. It isn't extrapolated to a complete basis.", "thermal_terms": "An ideal gas at 1 bar, of rigid rotors with PBE0-D3(BJ)'s unscaled harmonic vibrations. The entropy of modes under about 100 cm⁻¹ is damped by Grimme's formula. Only one conformer counts, so entropies and free energies of floppy molecules are rough. All the methods share these terms, and the spin–orbit shift.", "charges_and_bond_orders": "Intrinsic charges and spin populations come from the DFT code's own form of intrinsic atomic orbitals, and bond orders are Wiberg–Mayer indices in similar orbitals.", "spin_orbit_coupling": "Only degenerate radicals' first-order lowering is counted, from their PBE0 orbitals, or for a free atom from the DFT code's built-in PBE atom."}, "check_against_measurements": "This kind of step is unchecked, as the check had no such case. On 16 measured enthalpies of reductive elimination (of H2, CH4, SiH4 or a halogen, mostly from groups 13 and 14), ωB97M-V is off by a mean of 11 kJ/mol (3.7%), and passes the marks that were set beforehand.", "check_of_the_search": "Of 139 random reactions that were searched again, with 2.5 times the effort and other random starts, 0 of 263 species and 2 of 32 saddles came out over 4 kJ/mol lower. The largest fall in a barrier was 41 kJ/mol (13%). The reaction enthalpies moved by a mean of 0.1 kJ/mol (0.04%). That leaves out 1 whose repeat hadn't ended.", "products_less_reactants": {"enthalpy_at_298_K_kJ_per_mol": {"ωB97M-V": 110.7, "PBE0-D3(BJ)": 115.8, "r²SCAN-D4": 115.9, "ωB97M(2)": 117.1, "CCSD(T)": 120.2}, "agreement": "The 5 values agree on its sign. They span 9 kJ/mol, or 9% of ωB97M-V's.", "its_parts_kJ_per_mol": {"ωB97M-V electronic energy": 130.1, "spin–orbit shift": 0.0, "PBE0-D3(BJ) zero-point energy": -24.0, "heating to 298 K": 4.7}, "PBE0-D3(BJ)_entropy_at_298_K_J_per_mol_K": 155, "ωB97M-V_Gibbs_energy_at_1_bar_kJ_per_mol": {"298 K": 64, "500 K": 33, "700 K": 2}, "D3(BJ)_dispersion's_part_of_PBE0's_value_kJ_per_mol": 7.2}, "barrier": {"path": "One step, in the reactant's spin, in which a hydrogen moves from the ligand's β carbon to the centre, through a four-membered ring. No other mechanism was searched, and one may be faster.", "search": "It's the lowest found in 16 tries with the learned potential OrbMol-v2, refined in PBE0-D3(BJ). Only the potential's own saddle, which lies close by, was followed downhill to both sides.", "check_against_measurements": "This reaction counts as unchecked, as the check had too few cases like it. A check on 9 measured activation energies (of β-hydride elimination from alkyls of B, Al and Ga, and of the decay of SiH4, Si2H6 and GeH4) missed its marks, as only 5 gave a saddle in PBE0. With ωB97M-V added for such saddles, 9 of the same cases give one, and ωB97M-V is off by a mean of 10 kJ/mol (6.3%), and most on Si2H6, whose saddle lies under its products. Its changes between like molecules are 83% off, and too few are clear for a verdict.", "notes": ["In enthalpy the saddle lies below the separate products, so parting those takes more than this barrier."], "from_the_separate_reactants_to_the_saddle_without_tunnelling": {"enthalpy_at_298_K_kJ_per_mol": {"ωB97M-V": 109.4, "PBE0-D3(BJ)": 104.5, "r²SCAN-D4": 93.6, "ωB97M(2)": 114.3, "CCSD(T)": 115.9}, "agreement": "The 5 values agree on its sign. They span 22 kJ/mol, or 20% of ωB97M-V's.", "its_parts_kJ_per_mol": {"ωB97M-V electronic energy": 124.8, "spin–orbit shift": 0.0, "PBE0-D3(BJ) zero-point energy": -14.5, "heating to 298 K": -1.0}, "PBE0-D3(BJ)_entropy_at_298_K_J_per_mol_K": -10, "ωB97M-V_Gibbs_energy_at_1_bar_kJ_per_mol": {"298 K": 112, "500 K": 114, "700 K": 115}, "D3(BJ)_dispersion's_part_of_PBE0's_value_kJ_per_mol": -1.8}, "saddle_in_PBE0-D3(BJ)": {"imaginary_wavenumber_cm⁻¹": 551, "breaking": [{"bond": "C–H", "length_Å": 1.775, "order": 0.23}, {"bond": "Ga–O", "length_Å": 2.022, "order": 0.41}], "forming": [{"bond": "Ga–H", "length_Å": 1.657, "order": 0.61}], "moving_hydrogen's_intrinsic_charge_e": -0.15, "centre's_intrinsic_charge_e": 0.5, "atoms_Å": "Ga 0.000 0.000 0.000; H -1.093 0.917 -0.585; H 0.310 -1.499 -0.187; C 1.515 2.597 1.338; C 1.837 1.209 0.868; C 2.790 0.402 1.699; O 1.744 0.950 -0.378; H 1.324 2.636 2.409; H 0.671 3.002 0.785; H 2.393 3.215 1.119; H 0.372 0.470 1.545; H 3.790 0.807 1.515; H 2.576 0.479 2.764; H 2.784 -0.640 1.384"}}, "rates": {"method": "Transition-state theory for this one path, with no tunnelling or recrossing. It's capped where the step or its reverse would outrun the collisions of hard spheres 5 Å across. It's the forward rate alone, in the high-pressure limit, so a small molecule at a reactor's pressure can be far slower, and a surface far faster. The rates aren't checked against measurements, and an error of 10 kJ/mol changes one 8-fold at 300 °C. The methods share their entropies, whose error can be tenfold too, and isn't in the spread.", "200 °C": {"log10_of_the_rate_per_s": {"ωB97M-V": 0.5, "PBE0-D3(BJ)": 1.0, "r²SCAN-D4": 2.2, "ωB97M(2)": -0.1, "CCSD(T)": -0.3}, "spread_across_methods_in_powers_of_ten": 2.5, "in_ωB97M-V": {"set_by": "the saddle", "ΔH_kJ_per_mol": 109, "log10_of_the_prefactor_of_exp(−ΔH/RT)_per_s": 12.5}}, "300 °C": {"log10_of_the_rate_per_s": {"ωB97M-V": 2.7, "PBE0-D3(BJ)": 3.1, "r²SCAN-D4": 4.1, "ωB97M(2)": 2.2, "CCSD(T)": 2.1}, "spread_across_methods_in_powers_of_ten": 2.0, "in_ωB97M-V": {"set_by": "the saddle", "ΔH_kJ_per_mol": 109, "log10_of_the_prefactor_of_exp(−ΔH/RT)_per_s": 12.6}}, "400 °C": {"log10_of_the_rate_per_s": {"ωB97M-V": 4.2, "PBE0-D3(BJ)": 4.6, "r²SCAN-D4": 5.5, "ωB97M(2)": 3.8, "CCSD(T)": 3.7}, "spread_across_methods_in_powers_of_ten": 1.7, "in_ωB97M-V": {"set_by": "the saddle", "ΔH_kJ_per_mol": 109, "log10_of_the_prefactor_of_exp(−ΔH/RT)_per_s": 12.7}}}, "species": [{"species": "GaH2(OiPr)", "name": "dihydrido(isopropoxo)gallium", "formula": "C3H9GaO", "spin": "singlet", "starts_relaxed": {"by the learned potential": 32, "by DFT, until clearly higher": 2}, "in_PBE0-D3(BJ)": {"bonds_to_the_centre": [{"ligand": "H", "count": 1, "distances_Å": {"Ga–H": 1.55}, "bond_order": 0.91, "relaxed_force_constant_N_per_m": 230, "ligand's_intrinsic_charge_e": -0.17}, {"ligand": "H", "count": 1, "distances_Å": {"Ga–H": 1.54}, "bond_order": 0.94, "relaxed_force_constant_N_per_m": 241, "ligand's_intrinsic_charge_e": -0.15}, {"ligand": "OiPr", "count": 1, "distances_Å": {"Ga–O": 1.774}, "bond_order": 0.91, "relaxed_force_constant_N_per_m": 377, "ligand's_intrinsic_charge_e": -0.42}], "angles_degrees": {"H–Ga–H": [131], "H–Ga–O": [114, 116]}, "centre's_charge_e": {"intrinsic": 0.74, "Bader": 1.38}, "dipole_moment_D": 1.06, "highest_filled_level_eV": -7.82, "orbital_gap_eV": 6.59, "zero_point_energy_kJ_per_mol": 292.8, "entropy_at_298_K_J_per_mol_K": 358, "strongest_harmonic_infrared_bands_[cm⁻¹,km/mol]": [[720, 138], [1163, 120], [1994, 114], [2040, 146], [3128, 103]], "atoms_Å": "Ga 0.000 0.000 0.000; H -0.885 -0.221 1.253; H -0.134 -0.554 -1.430; C 1.674 3.183 1.292; C 1.711 1.677 1.466; C 3.071 1.196 1.932; O 1.402 1.062 0.231; H 1.916 3.691 2.228; H 0.684 3.509 0.969; H 2.398 3.488 0.533; H 0.964 1.396 2.225; H 3.830 1.450 1.189; H 3.346 1.658 2.882; H 3.072 0.112 2.062"}}, {"species": "GaH3", "name": "gallium trihydride", "formula": "H3Ga", "spin": "singlet", "starts_relaxed": {"by the learned potential": 16, "by DFT, until clearly higher": 3}, "in_PBE0-D3(BJ)": {"bonds_to_the_centre": [{"ligand": "H", "count": 3, "distances_Å": {"Ga–H": 1.554}, "bond_order": 0.95, "relaxed_force_constant_N_per_m": 228, "ligand's_intrinsic_charge_e": -0.16}], "angles_degrees": {"H–Ga–H": [120]}, "centre's_charge_e": {"intrinsic": 0.47, "Bader": 1.18}, "dipole_moment_D": 0.0, "highest_filled_level_eV": -8.59, "orbital_gap_eV": 6.77, "zero_point_energy_kJ_per_mol": 49.2, "entropy_at_298_K_J_per_mol_K": 218, "strongest_harmonic_infrared_bands_[cm⁻¹,km/mol]": [[732, 157], [766, 275], [1989, 496]], "atoms_Å": "Ga 0.000 0.000 0.000; H 0.301 0.939 -1.200; H 1.107 -0.299 1.048; H -1.408 -0.639 0.152"}}, {"species": "Me2CO", "name": "acetone", "formula": "C3H6O", "smiles": "CC(C)=O", "spin": "singlet"}], "run_times": ["search over shapes, conformers and spins, with the learned potential OrbMol-v2, 3 runs (4 to 14 atoms): 14 to 88 s each on 4 vCPUs (AMD EPYC, Intel Xeon).", "PBE0-D3(BJ) relaxations and vibrations, in the DFT code, 3 runs (4 to 14 atoms): 15 to 188 s each on 4 vCPUs (AMD EPYC).", "single points in four functionals, with PBE0's charges and bond orders, in the DFT code, 4 runs (4 to 14 atoms): 22 to 108 s each on 4 vCPUs (AMD EPYC).", "CCSD(T) in a triple-zeta basis, and MP2 in a quadruple-zeta one, in the DFT code, 2 runs (14 atoms): 59 to 70 s each on 16 vCPUs (AMD EPYC).", "CCSD(T) in a triple-zeta basis, and MP2 in a quadruple-zeta one, in the DFT code (4 atoms): 6 s on 4 vCPUs (AMD EPYC).", "CCSD(T) in a triple-zeta basis, and MP2 in a quadruple-zeta one, in the DFT code (10 atoms): 11 s on 8 vCPUs (AMD EPYC).", "search for the saddle point, with the learned potential OrbMol-v2 (14 atoms): 185 s on 4 vCPUs (AMD EPYC).", "PBE0-D3(BJ) saddle search and vibrations, in the DFT code (14 atoms): 115 s on 4 vCPUs (AMD EPYC)."]}